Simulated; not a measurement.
{"formula": "SrCaMg2Sn2", "space_group": "P-3m1", "property": "relaxed structure and formation energy", "method": {"name": "r²SCAN", "program": "dft", "known_error": "On alloys and other crystals with few anions or none in our tests, it missed measured formation enthalpies by 0.05 eV per atom and volumes by 1.5% on average. Its competing phases and elements may have used any of our builds. Put on one zero, their energies agreed within 0.13 meV per atom in nine of ten, but about one magnetic run in fifty ended in another state."}, "notes": ["A learned potential took the relaxation's first steps, and DFT finished it. No distortion of lower symmetry was looked for, except any that an order of spins or orbitals brings, so the crystal may be unstable against one.", "The values with spin–orbit coupling rest on a further run, with no atom moved. All the others leave it out.", "The hull is built from a list of measured and predicted phases of these elements, in the same method. Most of those were relaxed by a learned potential and then loosely by DFT, which in a few left the potential's cell as it was.", "The states at the Fermi level are averaged over about 0.1 eV.", "The formation energy is relative to fcc Sr (ferromagnetic in r²SCAN, unlike the real metal; the moments lower that metal by about 8 meV per Sr atom), fcc Ca, hcp Mg and grey Sn.", "Our list of phases has no other structure of this formula, so none was compared.", "r²SCAN puts grey tin, the reference for Sn, about 0.1 eV per atom too far below white tin, the metal (against the real difference in Mehl et al., arXiv:2010.07168). So a metal's formation energy can be about 0.1 eV too high for each Sn atom, as our fit to measured intermetallics also finds, with a wide scatter. That changes its energy above the hull only where elemental Sn is a competing phase."], "structure": {"cell": {"a": 4.942, "c": 8.063}, "sites": [["Sr", "1a", 0, 0, 0], ["Ca", "1b", 0, 0, 0.5], ["Mg", "2d", "1/3", "2/3", 0.3095], ["Sn", "2d", "1/3", "2/3", 0.7322]], "relaxed_in": "r²SCAN", "before_relaxation": {"source": "a calculated one from the Alexandria database", "space_group": "P-3m1", "cell": {"a": 4.981, "c": 7.953}, "sites": [["Sr", "1a", 0, 0, 0], ["Ca", "1b", 0, 0, 0.5], ["Mg", "2d", "1/3", "2/3", 0.3015], ["Sn", "2d", "1/3", "2/3", 0.7342]]}}, "values": {"formation_energy_eV_per_atom": -0.607, "energy_above_hull_meV_per_atom": 51, "cohesive_energy_eV_per_atom": 2.91, "band_gap_eV": 0.0, "states_at_fermi_level_per_eV_per_atom": 0.13, "unenhanced_sommerfeld_coefficient_mJ_per_K2_per_mol_of_atoms": 0.3, "density_g_per_cm3": 4.03, "volume_Å3_per_atom": 28.42, "magnetic_order": "none", "formation_energy_with_spin_orbit_eV_per_atom": -0.609, "band_gap_with_spin_orbit_eV": 0.0, "states_at_fermi_level_with_spin_orbit_per_eV_per_atom": 0.13, "dimensions_of_bonding": 3, "is_polar": false, "nearest_neighbours_Å": {"Mg–Sn": 2.87, "Ca–Mg": 3.24, "Sr–Sn": 3.58}, "neighbours": {"Sr": "6 Sn at 3.58 Å, 6 Mg at 3.79 Å and 2 Ca at 4.03 Å", "Ca": "6 Mg at 3.24 Å, 6 Sn at 3.41 Å and 2 Sr at 4.03 Å", "Mg": "4 Sn (3 at 2.87 and 1 at 3.41 Å), 3 Ca at 3.24 Å and 3 Sr at 3.79 Å", "Sn": "4 Mg (3 at 2.87 and 1 at 3.41 Å), 3 Ca at 3.41 Å and 3 Sr at 3.58 Å"}, "lowest_mixture_of_other_formulas": [{"formula": "CaMgSn", "space_group": "Pnma", "share_of_atoms": 0.5, "formation_energy_eV_per_atom": -0.65, "structure_is_from": "the Materials Project"}, {"formula": "SrMgSn", "space_group": "Pnma", "share_of_atoms": 0.5, "formation_energy_eV_per_atom": -0.667, "structure_is_from": "the Materials Project"}], "energy_above_that_mixture_meV_per_atom": 51}, "notes_on_the_results": {"notes": ["No moments survive from a start with parallel spins.", "Its electrons could fill whole bands, but these overlap the next by at least 0.81 eV."]}, "run_times": {"relaxation_and_ground_state": ["The learned potential PET-MAD, first guess at the structure, which DFT may not use (6 atoms): 18 s on 4 vCPUs (Intel Xeon).", "r²SCAN single point, 4 runs (6 atoms): from 7 s (75 k-points, spin-polarised) to 13 s (600 k-points) on 4 vCPUs, summing to 38 s.", "r²SCAN relaxation (6 atoms, 288 k-points, 4 steps): 13 s on 4 vCPUs (AMD EPYC).", "r²SCAN single point with band energies (6 atoms, 320 k-points, bands at 173 k-points): 13 s on 4 vCPUs (AMD EPYC).", "r²SCAN single point with density of states (6 atoms, 144 k-points, 1,152-point k-mesh for the density of states): 13 s on 4 vCPUs (Intel Xeon).", "r²SCAN+SOC single point with density of states (6 atoms, 144 k-points, 1,152-point k-mesh for the density of states): 17 s on 16 vCPUs (AMD EPYC).", "Together these used 11 vCPU-minutes."]}}